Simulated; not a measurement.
{"formula": "MgNi2Sn", "space_group": "Fm-3m", "property": "phonon spectrum", "method": {"name": "harmonic phonons by finite displacements in r²SCAN", "program": "The DFT code for the forces and phonopy 4.13 for the interpolation, with our own scripts for the force constants and sums", "known_error": "In our tests on crystals that r²SCAN makes metals without moments, the entropy at 298 K was typically 2% from the measured one and at worst 13% too low (13 crystals), the highest optical frequency at Γ, without any longitudinal shift, typically 4% and at worst 14% (14), and the zone's boundary wasn't tested."}, "notes": ["The force constants are from frozen waves at 6 distinct wavevectors, on a superlattice that is at least 12 Å across.", "The electrons are smeared by 0.15 eV, which weakens any anomaly that comes from the Fermi surface.", "The sums over the modes are given whether or not the crystal survives to each temperature, and leave out anharmonicity, thermal expansion and the electrons' part.", "The k-points can move a metal's low modes far: in our tests a denser mesh raised one by half in one metal, and made a large imaginary one real in another.", "An instability that the Fermi surface causes between the calculated wavevectors could be missed, as could a weak one to a uniform strain.", "The Debye temperature is that of a Debye spectrum with the same mean frequency, and can lie far from the usual one, which rests on the sound waves.", "The dispersion's lines are in the reciprocal axes of the conventional cell, and run from Γ up to the wave that doubles the primitive cell. A point with * is interpolated, which is least sure for the lowest branches, and can make a real mode imaginary.", "The values leave out spin–orbit coupling."], "values": {"has_imaginary_modes": false, "highest_frequency_cm-1": 294, "optical_frequencies_at_gamma_cm-1": [129, 129, 129, 189, 189, 189, 289, 289, 289], "frequencies_at_zone_boundary_cm-1": {"X": [77, 77, 140, 148, 148, 156, 156, 156, 170, 291, 294, 294], "L": [77, 77, 96, 96, 125, 145, 180, 184, 184, 286, 286, 286]}, "dispersion_cm-1": {"(ζ, 0, 0)": {"ζ = 0": [0, 0, 0, 129, 129, 129, 189, 189, 189, 289, 289, 289], "ζ = 1/4*": [46, 46, 59, 120, 120, 127, 183, 190, 190, 286, 290, 290], "ζ = 1/2": [82, 82, 106, 107, 107, 136, 170, 186, 186, 284, 292, 292], "ζ = 3/4*": [81, 81, 126, 126, 135, 157, 158, 173, 173, 288, 293, 293], "ζ = 1": [77, 77, 140, 148, 148, 156, 156, 156, 170, 291, 294, 294]}, "(ζ, ζ, 0)": {"ζ = 0": [0, 0, 0, 129, 129, 129, 189, 189, 189, 289, 289, 289], "ζ = 1/4*": [28, 63, 94, 116, 119, 121, 182, 186, 190, 287, 287, 291], "ζ = 1/2": [48, 94, 102, 121, 128, 141, 174, 175, 179, 286, 287, 293], "ζ = 3/4*": [68, 96, 123, 123, 139, 153, 162, 167, 181, 291, 291, 293], "ζ = 1": [77, 77, 140, 148, 148, 156, 156, 156, 170, 291, 294, 294]}, "(ζ, ζ, ζ)": {"ζ = 0": [0, 0, 0, 129, 129, 129, 189, 189, 189, 289, 289, 289], "ζ = 1/8*": [28, 28, 65, 123, 124, 124, 187, 189, 189, 289, 289, 289], "ζ = 1/4*": [51, 51, 108, 113, 113, 128, 178, 187, 187, 288, 288, 288], "ζ = 3/8*": [69, 69, 101, 101, 116, 154, 170, 185, 185, 287, 287, 287], "ζ = 1/2": [77, 77, 96, 96, 125, 145, 180, 184, 184, 286, 286, 286]}}, "density_of_states": {"bin_width_cm-1": 20, "percent_of_modes": [0, 1, 2, 7, 9, 11, 11, 11, 14, 10, 0, 0, 0, 0, 25]}, "mean_frequency_cm-1": 170, "mean_frequency_by_element_cm-1": {"Mg": 271, "Ni": 135, "Sn": 139}, "debye_temperature_of_the_mean_frequency_K": 327, "widest_gap_cm-1": 94, "branch_groups": [{"branches": 9, "range_cm-1": [0, 190], "kinetic_energy_percent": {"Ni": 64, "Sn": 32}}, {"branches": 3, "range_cm-1": [284, 294], "kinetic_energy_percent": {"Mg": 89}}], "zero_point_energy_meV_per_atom": 31.7, "vibrational_free_energy_meV_per_atom": {"50 K": 31, "100 K": 27, "200 K": 9, "298 K": -21, "600 K": -155, "1000 K": -391}, "vibrational_entropy_J_per_K_mol_atoms": {"50 K": 3.3, "100 K": 11.2, "200 K": 24.4, "298 K": 33.4, "600 K": 50.2, "1000 K": 62.8}, "isochoric_heat_capacity_J_per_K_mol_atoms": {"50 K": 7.2, "100 K": 15.6, "200 K": 21.7, "298 K": 23.4, "600 K": 24.5, "1000 K": 24.8}, "isochoric_specific_heat_at_298_K_J_per_g_K": 0.359, "mean_on_site_force_constant_N_per_m": {"Mg": 110, "Ni": 71, "Sn": 155}, "rms_displacement_along_one_axis_at_298_K_Å": {"Mg": 0.086, "Ni": 0.103, "Sn": 0.077}, "rms_displacement_along_one_axis_at_0_K_Å": {"Mg": 0.053, "Ni": 0.049, "Sn": 0.035}}, "structure": {"cell": {"a": 6.11}, "sites": [["Mg", "4a", 0, 0, 0], ["Ni", "8c", 0.25, 0.25, 0.25], ["Sn", "4b", 0.5, 0.5, 0.5]], "relaxed_in": "r²SCAN", "starting_structure": "a measured one from the Crystallography Open Database"}, "ground_state": {"method": "r²SCAN", "program": "dft", "energy_above_hull_meV_per_atom": 14, "magnetic_order": "none"}, "notes_on_the_results": {"notes": ["The zone's boundary is listed only where a wave doubles the cell. The softest mode there has 64% of its kinetic energy on Ni and 34% on Sn, and moves the atoms mostly across the wavevector. Ni moves furthest."]}, "run_times": {"this_property": ["r²SCAN single point (4 atoms, 3,456 k-points): 8 s on 4 vCPUs (AMD EPYC).", "r²SCAN single point, 11 runs: from 28 s (4 atoms, 3,456 k-points) to 2.3 min (16 atoms, 864 k-points) on 16 vCPUs (AMD EPYC), summing to 15 min.", "phonopy, phonon spectrum and thermal properties from given force constants (4 atoms): 2 s on 4 vCPUs (AMD EPYC).", "phonopy, phonon density of states from given force constants (4 atoms): 2 s on 4 vCPUs (AMD EPYC).", "phonopy, phonon dispersion from given force constants (4 atoms): 2 s on 4 vCPUs (AMD EPYC).", "Together these used 3.9 vCPU-hours."]}}